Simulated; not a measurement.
{"formula": "CuNiF4", "space_group": "Cmmm", "property": "band gap", "method": {"name": "HSE06, without phonons or spin–orbit coupling", "program": "dft", "known_error": "In our tests on 44 magnetic insulators of 3d metals, HSE06 missed the measured gap, mostly an edge of absorption, by 0.7 eV on average, and was usually too wide."}, "notes": ["The least direct gap is taken within one spin.", "HSE06 can hold up moments and open a false gap in a compound that is really a metal, as many with one d electron or a mixed valence are.", "Excitations within a partly filled d shell can absorb light far below this gap.", "Coordinates of k are in the reciprocal axes of the conventional cell.", "The remaining notes are on the crystal's structure and ground state.", "r²SCAN+U can choose the wrong magnetic order, or give one to a crystal that really has none."], "structure": {"cell": {"a": 6.375, "b": 6.592, "c": 3.171}, "sites": [["Cu", "2a", 0, 0, 0], ["Ni", "2c", 0.5, 0, 0.5], ["F", "4g", 0.2981, 0, 0], ["F", "4j", 0, 0.2029, 0.5]], "relaxed_in": "r²SCAN+U (U = 2.4 eV on Ni)", "starting_structure": "a calculated one from the Open Quantum Materials Database"}, "values": {"band_gap_eV": 3.67, "gap_type": "indirect, but nearly direct", "valence_top_at": "Γ", "conduction_bottom_at": "zone-boundary point k = (0, 1, 0)", "least_direct_gap_eV": 3.68, "least_direct_gap_at": "zone-boundary point k = (0, 1, 0)", "sizes_of_the_largest_moments_within_atomic_spheres_μB": {"Ni": 1.75, "Cu": 0.83}}, "ground_state": {"method": "r²SCAN+U", "program": "dft", "energy_above_hull_meV_per_atom": 28, "band_gap_eV": 0.44, "magnetic_order": "ferrimagnetic"}, "notes_on_the_results": {"notes": ["Both edges belong to the majority spin.", "The remaining notes are on the crystal's structure and ground state.", "Another structure of this formula, one built by analogy with a form of LiCoF₄, in space group P2_1/c, lies 21 meV per atom below the crystal."]}, "run_times": {"this_property": ["HSE06 single point with band energies (6 atoms, 128 k-points, bands at 3 k-points, spin-polarised): 18 s on 16 vCPUs (AMD EPYC)."]}}